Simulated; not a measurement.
{"property": "hyperfine couplings of a paramagnetic defect, as ESR and ENDOR would see them", "host": "α-Al₂O₃", "formula": "Al2O3", "defect": "C on a site of Al next to Zn on a site of Al", "symbol": "C_Al–Zn_Al", "charge": 2, "spin_S": "1", "method": "Every coupling is calculated by DFT, and not measured, in the plane-wave PAW program VASP 6.6.1 (a patched build), with the tensors as in Szász, Hornos, Marsman and Gali (Phys. Rev. B 88, 075202). Each is under its method's name: the screened hybrid HSE06; DD-PBE0, an unscreened hybrid with a share of 1/ε∞ = 0.322 of exact exchange (with ε∞ from r²SCAN in our DFT code); the meta-GGA r²SCAN; or the GGA PBEsol. With less exact exchange a trapped carrier tends to spread further. The cell has 190 sites, on r²SCAN's lattice from our DFT code, with the Γ point alone, a cutoff of 400 eV and the PAW files Al_GW, C, O and Zn_GW. The starting structure and the spin came from an earlier search over sites, shapes and spins, in r²SCAN and HSE06 in our DFT code. HSE06 relaxed it at that spin, aiming at forces under 0.05 eV/Å. Each method was then made self-consistent at that one structure and spin, from HSE06's orbitals. The contact term includes VASP's perturbative term for the core's polarisation at C and O, which VASP finds with a GGA's potential in every method. It leaves out the frozen core's polarisation at Al and Zn. No zero-field splitting is given, since this method can't give one for spins on heavier atoms or on separate anions. The calculation is scalar-relativistic, with no spin–orbit coupling, and so has no g shift and no orbital term. It has no vibrations either. Nuclear spins, moments and abundances are from EasySpin's table, after Stone (IAEA INDC(NDS)-0658 and 0650). For Zn the quadrupole moment is from Stone's later table (INDC(NDS)-0833).", "lab_check": "For nuclei other than transition-metal guests' own, the method passed its check against 73 measured couplings of 45 centres: HSE06's median error in a coupling's size was 7%, with 65 within 30%. DD-PBE0's was 7%, r²SCAN's 10% and PBEsol's 19%. HSE06's median error in 16 measured quadrupole couplings' sizes was 8%, and 58 of 71 centres had the point group of their source's model. Signs weren't checked, and many of the measured values were read from abstracts or from others' tables. Another 8 measured centres have no finished calculation.", "known_error": "In tests in HSE06 on a few centres, the largest coupling of the atom with the most spin changed by up to 7% in a cell twice as large (5 centres, in SiC, AlN, Si₃N₄ and HfO₂), by up to 3% with a higher cutoff and finer grids (9 centres), and by under 1% when relaxed further (10). In the first two of those tests, weaker couplings changed by up to 11% and 6%. All of those were at the Γ point. For five more centres in smaller cells of InGaZnO₄, In₂O₃ and ZnO, three of them at a mean-value point, the higher cutoff and finer grids changed none by over 4%. In narrower gaps the spin reaches further, and the errors are larger: for Se⁺ in Si, in PBEsol, 512 sites on a mesh changed the nearest Si's coupling by about 20%, and a weaker one by over a factor of two. Each PAW file was tested on a few small radicals or free ions, against all-electron X2C in PySCF in the same functional, with the coupling's operator by our own code. Each isotope below has VASP's error in a for the worst test with s-like spin, and for the worst with pure p or d spin, whose a comes from polarisation alone, where there was such a test. Those errors are percentages of the all-electron HSE06 value, and a positive one lies on the side away from zero. With p or d spin, much of r²SCAN's and PBEsol's difference from HSE06 in a is this error in the core's treatment, so b and the atoms' spins compare the functionals more fairly. The field gradients weren't tested in that way. Quadrupole couplings of B, Zn, Ga, Ge and In may be somewhat off. Searching 61 defects again, with three times the random moves, found a lower state at 7 of their 183 stable charges (4%).", "definitions": "Couplings are for H = S·A·I, with the state's whole spin S, and include the sign of the isotope's magnetic moment. The isotropic part a is the contact term. The axial part b is half of the dipolar principal value of largest size, so an axial tensor has a + 2b along its axis and a − b across it. At g = 2, 28.0 MHz splits a line by 1 mT. Vzz is the electric field gradient's principal value of largest size, and η is |Vxx − Vyy|/|Vzz|. In the methods other than HSE06, b and Vzz are from the principal values whose axes lie nearest to HSE06's. An atom's spin is the net spin, in electrons, of all the space that is nearer to it than to any other atom, so a vacancy's is shared among its neighbours. The parts by angular momentum are those within its PAW sphere, which misses much of a diffuse orbital and can take in some of a neighbour's. Places are in Å from the defect's middle. They and the axes are in the Cartesian frame of the primitive cell below. A small v is a vacancy.", "notes": ["Another state, with Sz = 0, was relaxed too, and in HSE06 lies 0.18 eV above this one. That one has opposed spins, and so is a mixture of spin states, whose own energies usually lie further apart.", "The quadrupole coupling of Al may be somewhat too small, through its PAW file."], "structure_in_HSE06": {"in_words": "One C lies 0.85 Å from a 6-fold site of Al, with 3 O at 1.28 to 1.30 Å. One Zn lies on a 6-fold site of Al, with 6 O at 1.92 to 2.37 Å. Those two atoms are 3.17 Å apart.", "atoms_as_element_x_y_z_spin": ["C -0.02 -1.40 0.73 0.00", "Zn 0.02 1.40 -0.73 0.02", "O -0.68 -0.31 0.75 0.01", "O 1.27 -1.39 0.73 0.01", "O -0.67 -2.53 0.73 0.00", "O 1.02 2.87 -1.47 0.01", "O -1.77 1.46 -1.45 0.01", "O 0.78 -0.15 -1.65 0.79", "O 1.47 1.39 0.81 0.00", "O -0.77 2.60 0.82 0.01", "O -1.64 -1.44 -1.65 0.76"]}, "spin_on_all_atoms_by_element": {"HSE06": {"Al": -0.03, "C": 0.0, "O": 2.01, "Zn": 0.02}, "DD-PBE0": {"Al": -0.03, "C": 0.0, "O": 2.02, "Zn": 0.01}, "r²SCAN": {"Al": -0.03, "C": 0.0, "O": 1.98, "Zn": 0.05}, "PBEsol": {"Al": -0.01, "C": 0.0, "O": 1.95, "Zn": 0.07}}, "isotopes": {"⁶⁷Zn": {"I": "5/2", "γ/2π_MHz/T": 2.669, "Q_barn": 0.122, "natural_abundance_percent": 4.1, "tests_on_radicals": {"with s-like spin": {"all_electron_a_in_HSE06_MHz": 577, "VASP's_error_percent": {"HSE06": -2, "r²SCAN": -1, "PBEsol": 0}}, "VASP's_error_in_b_in_HSE06_percent": 3}}, "¹³C": {"I": "1/2", "γ/2π_MHz/T": 10.708, "natural_abundance_percent": 1.07, "tests_on_radicals": {"with s-like spin": {"all_electron_a_in_HSE06_MHz": 288, "VASP's_error_percent": {"HSE06": 1, "r²SCAN": 9, "PBEsol": 5}}, "with pure p spin": {"all_electron_a_in_HSE06_MHz": 83.2, "VASP's_error_percent": {"HSE06": 5, "r²SCAN": 40, "PBEsol": 19}}, "VASP's_error_in_b_in_HSE06_percent": 3}}, "¹⁷O": {"I": "5/2", "γ/2π_MHz/T": -5.774, "Q_barn": -0.0256, "natural_abundance_percent": 0.038, "tests_on_radicals": {"with s-like spin": {"all_electron_a_in_HSE06_MHz": -275, "VASP's_error_percent": {"HSE06": 3, "r²SCAN": 15, "PBEsol": 6}}, "with pure p spin": {"all_electron_a_in_HSE06_MHz": -58.8, "VASP's_error_percent": {"HSE06": 5, "r²SCAN": 69, "PBEsol": 19}}, "VASP's_error_in_b_in_HSE06_percent": 2}}, "²⁷Al": {"I": "5/2", "γ/2π_MHz/T": 11.103, "Q_barn": 0.1466, "natural_abundance_percent": 100.0, "tests_on_radicals": {"with s-like spin": {"all_electron_a_in_HSE06_MHz": 640, "VASP's_error_percent": {"HSE06": -1, "r²SCAN": -5, "PBEsol": 0}}, "with pure p spin": {"all_electron_a_in_HSE06_MHz": -118, "VASP's_error_percent": {"HSE06": 4, "r²SCAN": 11, "PBEsol": -4}}, "VASP's_error_in_b_in_HSE06_percent": 0}}}, "about_the_shells": "No symmetry was imposed on the runs. The approximate point group has those of the crystal's operations that keep the nearby atoms within 0.07 Å (0.2 Å in a flexible network, if its bonds match), and the main spins and their couplings within 15%, in HSE06 or on a mesh if one was run. Spins and tensors are averaged over it, since the supercell and its k-point often have less symmetry than the defect. Where they split like nuclei by more than that, the group found is too low. A shell is the nuclei of one element that lie about as far from the defect's middle and whose principal values match within about 5% of the largest, by symmetry or by chance. Its values are their mean, and its place, neighbours and axis are those of one of them. Only the defect's own atoms, those with the most spin and the most strongly coupled are given, and none that lies nearly as close to the defect's image in the next cell. The values are for one frozen structure, whose spin can be gathered on fewer atoms than ESR finds. A real centre that hops or tunnels between like distortions shows their average, and one on another of the host's sites may differ.", "approximate_point_group": "C1", "shells": [{"nucleus": "⁶⁷Zn", "count": 1, "role": "the defect's own", "place_Å": "0.02 1.40 -0.73", "from_the_nearest_atom_with_the_most_spin_Å": 1.96, "neighbours": "5 O at 1.92 to 2.12 Å", "spin_on_each_atom": {"HSE06": 0.019, "DD-PBE0": 0.013, "r²SCAN": 0.046, "PBEsol": 0.065}, "spin_in_its_sphere_in_HSE06": {"s": -0.004, "p": -0.004, "d": 0.026}, "isotropic_a_MHz": {"HSE06": -8.72, "DD-PBE0": -8.05, "r²SCAN": -11.9, "PBEsol": -10.0}, "axial_b_MHz": {"HSE06": 1.71, "DD-PBE0": 1.37, "r²SCAN": 3.29, "PBEsol": 4.03}, "principal_values_in_HSE06_MHz": [-11.0, -9.91, -5.31], "axis_of_b_in_HSE06": "-0.30 0.54 0.79", "quadrupole_coupling_eQVzz/h_MHz": {"HSE06": -13.8, "DD-PBE0": -13.6, "r²SCAN": -14.7, "PBEsol": -13.7}, "η_in_HSE06": 0.9}, {"nucleus": "¹³C", "count": 1, "role": "the defect's own", "place_Å": "-0.02 -1.40 0.73", "from_the_nearest_atom_with_the_most_spin_Å": 2.81, "neighbours": "3 O at 1.28 to 1.30 Å", "spin_on_each_atom": {"HSE06": 0.001, "DD-PBE0": 0.001, "r²SCAN": 0.0, "PBEsol": 0.0}, "isotropic_a_MHz": {"HSE06": -0.05, "DD-PBE0": -0.05, "r²SCAN": -0.03, "PBEsol": -0.21}, "core's_part_of_a_in_HSE06_MHz": -0.06, "axial_b_MHz": {"HSE06": 0.53, "DD-PBE0": 0.55, "r²SCAN": 0.45, "PBEsol": 0.35}, "principal_values_in_HSE06_MHz": [1.0, -0.83, -0.32], "axis_of_b_in_HSE06": "0.12 -0.26 0.96"}, {"nucleus": "¹⁷O", "count": 1, "role": "the one with the most spin in HSE06", "place_Å": "0.78 -0.15 -1.65", "neighbours": "2 Al at 1.86 to 1.90 Å and 1 Zn at 1.96 Å", "spin_on_each_atom": {"HSE06": 0.787, "DD-PBE0": 0.831, "r²SCAN": 0.669, "PBEsol": 0.56}, "spin_in_its_sphere_in_HSE06": {"s": 0.012, "p": 0.648}, "isotropic_a_MHz": {"HSE06": -26.5, "DD-PBE0": -30.2, "r²SCAN": -43.8, "PBEsol": -13.1}, "core's_part_of_a_in_HSE06_MHz": 51.6, "axial_b_MHz": {"HSE06": -60.2, "DD-PBE0": -63.3, "r²SCAN": -51.1, "PBEsol": -39.9}, "principal_values_in_HSE06_MHz": [-147, 34.9, 32.4], "axis_of_b_in_HSE06": "-0.18 0.72 -0.67", "quadrupole_coupling_eQVzz/h_MHz": {"HSE06": -12.9, "DD-PBE0": -13.8, "r²SCAN": -10.6, "PBEsol": -7.92}, "η_in_HSE06": 0.03}, {"nucleus": "¹⁷O", "count": 1, "place_Å": "-1.64 -1.44 -1.65", "from_the_nearest_atom_with_the_most_spin_Å": 2.73, "neighbours": "3 Al at 1.86 to 2.06 Å", "spin_on_each_atom": {"HSE06": 0.759, "DD-PBE0": 0.801, "r²SCAN": 0.676, "PBEsol": 0.556}, "spin_in_its_sphere_in_HSE06": {"s": 0.012, "p": 0.623}, "isotropic_a_MHz": {"HSE06": -24.9, "DD-PBE0": -28.2, "r²SCAN": -43.1, "PBEsol": -11.7}, "core's_part_of_a_in_HSE06_MHz": 49.6, "axial_b_MHz": {"HSE06": -59.1, "DD-PBE0": -62.1, "r²SCAN": -53.1, "PBEsol": -42.6}, "principal_values_in_HSE06_MHz": [-143, 34.4, 34.0], "axis_of_b_in_HSE06": "0.51 0.33 0.79", "quadrupole_coupling_eQVzz/h_MHz": {"HSE06": -12.3, "DD-PBE0": -13.2, "r²SCAN": -10.6, "PBEsol": -7.83}, "η_in_HSE06": 0.22}, {"nucleus": "¹⁷O", "count": 1, "place_Å": "-3.11 -1.29 -3.57", "from_the_nearest_atom_with_the_most_spin_Å": 4.48, "neighbours": "4 Al at 1.88 to 2.05 Å", "spin_on_each_atom": {"HSE06": 0.177, "DD-PBE0": 0.152, "r²SCAN": 0.196, "PBEsol": 0.202}, "spin_in_its_sphere_in_HSE06": {"s": 0.005, "p": 0.156}, "isotropic_a_MHz": {"HSE06": -13.5, "DD-PBE0": -14.2, "r²SCAN": -17.3, "PBEsol": -8.71}, "core's_part_of_a_in_HSE06_MHz": 12.8, "axial_b_MHz": {"HSE06": -15.3, "DD-PBE0": -13.4, "r²SCAN": -16.7, "PBEsol": -16.3}, "principal_values_in_HSE06_MHz": [-44.1, 1.91, 1.72], "axis_of_b_in_HSE06": "0.61 -0.16 0.78", "quadrupole_coupling_eQVzz/h_MHz": {"HSE06": -1.25, "DD-PBE0": -0.94, "r²SCAN": -1.51, "PBEsol": -1.46}, "η_in_HSE06": 0.9}, {"nucleus": "¹⁷O", "count": 1, "place_Å": "1.65 1.26 -3.58", "from_the_nearest_atom_with_the_most_spin_Å": 2.54, "neighbours": "4 Al at 1.86 to 2.03 Å", "spin_on_each_atom": {"HSE06": 0.078, "DD-PBE0": 0.068, "r²SCAN": 0.085, "PBEsol": 0.093}, "spin_in_its_sphere_in_HSE06": {"s": 0.002, "p": 0.071}, "isotropic_a_MHz": {"HSE06": -6.06, "DD-PBE0": -6.52, "r²SCAN": -7.04, "PBEsol": -3.51}, "core's_part_of_a_in_HSE06_MHz": 5.8, "axial_b_MHz": {"HSE06": -7.1, "DD-PBE0": -6.36, "r²SCAN": -7.43, "PBEsol": -7.66}, "principal_values_in_HSE06_MHz": [-20.3, 1.05, 1.03], "axis_of_b_in_HSE06": "-0.43 -0.47 0.77", "quadrupole_coupling_eQVzz/h_MHz": {"HSE06": 1.15, "DD-PBE0": 1.28, "r²SCAN": 1.05, "PBEsol": 1.0}, "η_in_HSE06": 0.77}, {"nucleus": "¹⁷O", "count": 1, "place_Å": "0.76 -2.66 -1.59", "from_the_nearest_atom_with_the_most_spin_Å": 2.51, "neighbours": "3 Al at 1.79 to 1.88 Å", "spin_on_each_atom": {"HSE06": 0.068, "DD-PBE0": 0.054, "r²SCAN": 0.105, "PBEsol": 0.146}, "spin_in_its_sphere_in_HSE06": {"s": 0.003, "p": 0.061}, "isotropic_a_MHz": {"HSE06": -8.72, "DD-PBE0": -8.42, "r²SCAN": -12.0, "PBEsol": -8.47}, "core's_part_of_a_in_HSE06_MHz": 4.87, "axial_b_MHz": {"HSE06": -5.24, "DD-PBE0": -4.39, "r²SCAN": -6.77, "PBEsol": -8.02}, "principal_values_in_HSE06_MHz": [-19.2, -4.48, -2.49], "axis_of_b_in_HSE06": "-0.24 0.94 0.22", "quadrupole_coupling_eQVzz/h_MHz": {"HSE06": 3.8, "DD-PBE0": 3.8, "r²SCAN": 3.33, "PBEsol": 2.67}, "η_in_HSE06": 0.21}, {"nucleus": "²⁷Al", "count": 1, "place_Å": "-2.47 0.08 -2.35", "from_the_nearest_atom_with_the_most_spin_Å": 3.32, "neighbours": "6 O at 1.79 to 2.00 Å", "spin_on_each_atom": {"HSE06": -0.009, "DD-PBE0": -0.009, "r²SCAN": -0.008, "PBEsol": -0.004}, "spin_in_its_sphere_in_HSE06": {"s": -0.003, "p": -0.005, "d": -0.001}, "isotropic_a_MHz": {"HSE06": -14.1, "DD-PBE0": -14.3, "r²SCAN": -13.0, "PBEsol": -11.1}, "axial_b_MHz": {"HSE06": 0.63, "DD-PBE0": 0.67, "r²SCAN": 0.49, "PBEsol": 0.41}, "principal_values_in_HSE06_MHz": [-15.0, -14.5, -12.8], "axis_of_b_in_HSE06": "0.69 -0.58 0.43", "quadrupole_coupling_eQVzz/h_MHz": {"HSE06": -4.3, "DD-PBE0": -4.5, "r²SCAN": -3.86, "PBEsol": -3.83}, "η_in_HSE06": 0.44}], "agreement_between_methods": {"about": "Each is against HSE06. The overlap is 1 − Σ|s − s′|/Σ(|s| + |s′|) over all atoms, and is 1 where their spins are the same. The counts and the mean are over the shells above that have a principal value of 5 MHz or more in HSE06, and the mean is of the changes' sizes, in the principal value whose axis lies nearest to that of HSE06's largest.", "DD-PBE0": {"overlap_of_the_atoms'_spins": 0.96, "shells_with_the_same_sign_of_a": "7 of 7", "same_strongest_shell": true, "mean_change_in_the_largest_principal_value_percent": 7}, "r²SCAN": {"overlap_of_the_atoms'_spins": 0.9, "shells_with_the_same_sign_of_a": "7 of 7", "same_strongest_shell": false, "mean_change_in_the_largest_principal_value_percent": 16}, "PBEsol": {"overlap_of_the_atoms'_spins": 0.79, "shells_with_the_same_sign_of_a": "7 of 7", "same_strongest_shell": false, "mean_change_in_the_largest_principal_value_percent": 22}}, "host_crystal": {"space_group": "R-3c", "primitive_cell_Å": ["-4.7596 0.0000 0.0000", "2.3798 -4.1219 0.0000", "-2.3798 1.3740 4.3321"], "supercell_matrix": [[-2, -3, -1], [0, 2, -1], [3, 0, -1]], "nearest_image_Å": 12.7}, "run_times": ["a rough start in PBEsol or PBEsol+U, an HSE06 relaxation, and the couplings in HSE06 and then in the three other methods, in VASP (190 atoms): 6,501 s on 16 vCPUs (Intel Xeon).", "a rough start in PBEsol or PBEsol+U and an HSE06 relaxation of the other state, in VASP (190 atoms): 23,811 s on 16 vCPUs (AMD EPYC)."]}